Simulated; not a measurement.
{"formula": "La2YAg5", "space_group": "I4/mmm", "property": "plasma frequency and Fermi velocity", "method": {"name": "r²SCAN", "program": "The DFT code and BoltzTraP2 26.3.1", "known_error": "In our tests on 28 metals, its plasma frequencies missed the measured ones by 13% in the median and were mostly too high, most of all in the magnets Fe and FeSn, at 1.7 and 2.6 times the measured."}, "notes": ["BoltzTraP2 interpolated the bands from 712 irreducible k-points. The sums over the Fermi surface are at 300 K, without spin–orbit coupling. The plasma frequency is Drude's, unscreened. All electrons are taken to have one mean free path λ, which isn't calculated. Correlations that make electrons heavier are left out."], "structure": {"cell": {"a": 5.157, "c": 14.552}, "sites": [["La", "4e", 0, 0, 0.2743], ["Y", "2a", 0, 0, 0], ["Ag", "2b", 0, 0, 0.5], ["Ag", "8g", 0, 0.5, 0.1062]], "relaxed_in": "r²SCAN", "starting_structure": "a calculated one from the Alexandria database"}, "values": {"plasma_frequency_eV": 3.29, "rms_fermi_velocity_1e5_m_per_s": 3.51, "resistivity_times_mean_free_path_1e-16_ohm_m2": 17.8, "lowest_plasma_frequency_eV": 2.92, "highest_plasma_frequency_eV": 3.47, "resistivity_times_mean_free_path_along_best_axis_1e-16_ohm_m2": 16.3, "resistivity_times_mean_free_path_along_worst_axis_1e-16_ohm_m2": 21.9}, "ground_state": {"method": "r²SCAN", "program": "dft", "energy_above_hull_meV_per_atom": 100, "magnetic_order": "none"}, "notes_on_the_results": {"notes": ["The plasma frequency is 3.47 eV in the ab plane and 2.92 along c, with a root mean square of 3.29. On their own k-mesh, these sums have 0.81 states per eV and atom at the Fermi level.", "The resistivity times λ is 16.3 × 10⁻¹⁶ Ω m² in the ab plane and 21.9 along c, with a harmonic mean of 17.8."]}, "run_times": {"this_property": ["r²SCAN single point with band energies, 2 runs (8 atoms, 243 k-points): 21 s (bands at 46 k-points) and 30 s (bands at 108 k-points) on 4 vCPUs (Intel Xeon).", "r²SCAN single point with band energies, 5 runs (8 atoms, 243 k-points): from 9 s (bands at 320 k-points) to 38 s (bands at 712 k-points) on 16 vCPUs, summing to 1.8 min.", "BoltzTraP2, band interpolation and Boltzmann transport, 4 runs (8 atoms): from 3 s (7 bands, 46 irreducible k-points) to 6 s (7 bands, 712 irreducible k-points) on 4 vCPUs (Intel Xeon), summing to 16 s.", "Together these used 33 vCPU-minutes."]}}